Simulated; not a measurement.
{"fragment": "Rh(cyclo[CCHCHCHCH])(CO)2", "formula": "RhC7H4O2", "face": "MnP-type RhSi(011)", "about": "Part of a network of reactions for the thermal atomic layer deposition of RhSi on itself. The slab was cut from the crystal at rev-vdW-DF2's lattice (a = 5.570, b = 3.107, c = 6.393 Å), and is 7.0 Å thick, with its lowest 50% of atoms held and Si outermost. In rev-vdW-DF2 it had the lowest surface energy of 38 endings of 9 low-index faces that aren't polar, each in its smallest cell, at chemical potentials midway between those of the film's equilibria with its two neighbouring solids. In rev-vdW-DF2's tests of this slab with Cl, CO and an adatom, a finer k-mesh than the energies' moved an energy of adsorption by up to 0.02 eV (1.2%), and more held layers by 0.05 eV (3.8%), where the percentages are of those energies' mean size. The film is taken to be this form of the crystal, though it may grow in another, or be amorphous.", "method": "Plane-wave PAW DFT. rev-vdW-DF2 made the structures and vibrations, from starts that learned potentials proposed, and r²SCAN+rVV10, optB88-vdW and RPBE are single points on those structures. optB88-vdW is close kin to rev-vdW-DF2, so their agreement shows little, and RPBE has no dispersion, so it binds large fragments too weakly. A star marks what is adsorbed. Each fragment is alone in its cell on a clean face, where a film that grows is crowded and rough. Energies are electronic, with no zero-point energy unless they say so. The slab is Rh48Si48, with its lowest 48 atoms held, in a cell of 1.58 nm² by 25 Å, with a dipole correction. Its k-mesh is 2×2 shifted for structures and 2×2 shifted for energies, which are extrapolated from a Gaussian smearing of 0.2 eV. Each energy had a search for lower electronic states. rev-vdW-DF2's also tested for a magnet, and the other methods have spin only where it found one. Free molecules and solids were relaxed in rev-vdW-DF2 too, in cells and meshes of their own, and each method has one cutoff for them and the slab. Atoms count as bonded within 1.22 times the sum of their covalent radii plus 0.1 Å, and hollows of different stacking aren't told apart. Wavenumbers are with the slab held still, so by the reduced mass the stretch of a bond to one of its atoms is too low, by up to about half where that atom is much the lighter.", "search": "The learned potential PET-MAD relaxed 112 starts, which were made by docking it at random sites. It then tried 96 changes to the lowest. Another learned potential relaxed 144 more starts. DFT relaxed 4 of the proposed structures.", "known_errors": ["Against 9 binding energies of H, O and small molecules on Ru, Rh and Ir, derived from measurements, the mean absolute error was 0.33 eV (29% of the mean size) in rev-vdW-DF2, 0.49 (43%) in r²SCAN+rVV10, 0.33 (29%) in optB88-vdW and 0.29 (25%) in RPBE. In rev-vdW-DF2, all of them were too strong. RPBE's error is mostly that of NH₃ and two alkanes, which it binds too weakly or not at all. In rev-vdW-DF2, 7 differences between them of over 0.2 eV (0.61 on average) were 25% off, and 100% had the right sign. So rev-vdW-DF2 missed our pass mark (0.2 eV and 25%, with differences under 50% off and 85% right in sign). Trends between faces are barely tested. No measured case had a halogen, a precursor or a large ligand, or was on Mo or a compound.", "In all 26 whole reactions that were checked against tabulated enthalpies (of metal halides, carbonyls and RuO₄), all four methods put the way from the gaseous precursor to the film too far uphill, by a mean 1.6 to 1.9 eV a molecule (47% to 57% of the mean size). Their spread doesn't show this error, and how it's shared among the steps is unknown.", "A random 75 early fragments were searched again, about three times as hard and from another seed. In rev-vdW-DF2 that found a state over 0.1 eV lower (3% of a mean formation energy) in 6 of them, by at most 0.8 eV. The larger ones among them had had about 50 to 65 starts on PET-MAD, where later ones have 112."], "first_starts_that_became_something_else_on_PET-MAD": {"Rh(cyclo[CCHCHCHCH])(CO)* + CO*": 5, "Rh(cyclo[C(CO)CHCHCHCH])(CO)*": 1}, "formation_energy_eV": {"reaction": "Rh(solid) + 7 CH4(g) + 2 H2O(g) → Rh(cyclo[CCHCHCHCH])(CO)2* + 14 H2(g)", "rev-vdW-DF2": 8.07, "r²SCAN+rVV10": 9.13, "optB88-vdW": 7.96, "RPBE": 10.21, "range": "2.25 eV, 25% of their mean size (1.17 eV without RPBE)", "signs": "agree"}, "in_rev-vdW-DF2": {"bonded": "Rh to 4 Rh and 2 Si; C to 1 Rh (×2); C to 1 Si (×2)", "bonds_to_the_slab_Å": {"Rh1–Si(s)": [2.41, 2.62], "Rh1–Rh(s)": [2.77, 2.84, 2.88, 3.08], "C2–Rh(s)": [2.13], "C3–Si(s)": [1.96], "C9–Si(s)": [1.99], "C13–Rh(s)": [2.11]}, "own_bonds_Å": {"Rh1–C2": 2.18, "C2–C3": 1.54, "C3–C5": 1.48, "C5–C7": 1.35, "C2–C9": 1.52, "C7–C9": 1.48, "Rh1–C11": 1.88, "C11–O12": 1.15, "Rh1–C13": 2.02, "C13–O14": 1.18}, "bader_charge_e": -1.45, "bader_charges_e": {"Rh1": 0.15, "C2": -0.22, "C3": -0.54, "C5": -0.04, "C7": -0.04, "C9": -0.51, "C11": 0.96, "O12": -1.11, "C13": 0.81, "O14": -1.12}, "work_function_eV": {"clean": 4.84, "with_it": 4.92}, "d_band_centre_of_the_bonded_atoms_when_clean_eV": -2.06, "largest_move_of_a_slab_atom_Å": 0.26, "poses_and_their_eV_above_it_on_the_structures_mesh": [["Rh to 4 Rh and 2 Si; C to 1 Rh (×2); C to 1 Si (×2)", 0.0], ["Rh to 4 Rh and 2 Si; C to 1 Rh (×2); C to 1 Si (×2)", 0.02], ["Rh to 4 Rh and 2 Si; C to 1 Rh and 1 Si; C to 1 Si; C to 1 Rh", 0.06]], "structure_Å": "Rh1 0.00 0.00 1.13; C2 0.81 -2.00 1.43; C3 2.22 -1.92 2.03; H4 2.48 -0.96 2.51; C5 2.36 -3.10 2.91; H6 3.25 -3.29 3.52; C7 1.23 -3.84 2.92; H8 1.07 -4.74 3.50; C9 0.24 -3.31 1.95; H10 -0.83 -3.31 2.22; C11 -0.84 0.06 2.81; O12 -1.35 0.07 3.84; C13 1.66 1.10 1.47; O14 2.14 1.75 2.32; Si(s) 0.00 0.11 -1.49; Rh(s) 0.16 2.45 -0.74; Rh(s) 0.73 -2.04 -0.70; Rh(s) -1.99 -1.11 -0.63; Rh(s) 2.22 0.49 -0.46; Si(s) -1.80 1.24 0.12; Si(s) 3.00 -1.79 0.24; Si(s) 0.42 -4.30 0.23"}, "notes_on_the_results": {"doubts": ["It has a ring that lies on the slab, and holds its Rh by only one carbon, so it's well on the way to splitting."]}, "run_times": ["a search for a fragment's poses with the learned potential PET-MAD (110 atoms): 956 s on 16 vCPUs (AMD EPYC).", "relaxations with a learned potential, and not DFT (110 atoms): 40 s on one shared H100.", "rev-vdW-DF2 relaxation of a slab, 5 runs (96 to 110 atoms): 34 to 737 s each on 16 vCPUs (AMD EPYC, Intel Xeon).", "rev-vdW-DF2 single point on a slab, with a search for lower electronic states, 4 runs (96 to 110 atoms): 30 to 469 s each on 16 vCPUs (AMD EPYC, Intel Xeon).", "r²SCAN+rVV10 single point on a slab, with a search for lower electronic states, 2 runs (96 to 110 atoms): 138 to 161 s each on 16 vCPUs (AMD EPYC).", "optB88-vdW single point on a slab, with a search for lower electronic states, 2 runs (96 to 110 atoms): 26 to 159 s each on 16 vCPUs (AMD EPYC, Intel Xeon).", "RPBE single point on a slab, with a search for lower electronic states, 2 runs (96 to 110 atoms): 19 to 95 s each on 16 vCPUs (AMD EPYC, Intel Xeon).", "rev-vdW-DF2 force constants of an adsorbate by finite differences in the DFT code, 3 runs (110 atoms): 528 to 1,072 s each on 16 vCPUs (AMD EPYC, Intel Xeon)."]}